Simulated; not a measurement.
{"material": "MnZn on GaAs(001)", "family": "metallic compounds on III–V and II–VI semiconductors", "design": {"semiconductor": "GaAs", "face": "(001)", "contact": "MnZn"}, "method": "Our DFT code. The contact is strained by up to 7% to fit the semiconductor's face, in up to eight orientations. For each, the learned potential PET-MAD searches where the two crystals end and how their outer atoms lie. Cells are ranked by its interface energy plus its energy for straining 1 nm of the contact. The lowest four, of those within 0.4 J/m² of the lowest, are relaxed in r²SCAN with PAW at 480 eV. Each alternates semiconductor and contact, with no vacuum and two interfaces, which are searched separately. Unless the face is polar, its barrier is the mean of the two. The electrostatic potential in the semiconductor's middle places the bulk's HSE06 band edges against r²SCAN's Fermi level, and the result is the mean over the cells. A cell's k-mesh is shifted to leave out the zone's centre and its other high-symmetry points, so that r²SCAN's narrow gap holds the Fermi level back less. VASP supplied the edges' small steps from the k-mesh to the true extrema, and the valence edge's rise by spin–orbit coupling.", "check_against_measurements": {"summary": "This method failed its comparison with measurements on such contacts. Against 47 published barriers of cleanly laid contacts on III–V crystals, nearly all pure metals and two on an antimony-covered face, it was 0.30 eV off (root mean square), and 0.19 eV too low on average. The difference between two contacts on one crystal was 0.22 eV off, which is worse than the 0.17 eV of predicting none, though the difference between two semiconductors under one metal did beat that. These compounds, the ordered alloys and interface energies are unchecked. So these values are this method's, and aren't known to be a real contact's.", "properties": {}}, "no_result": "4 of its 4 cells gave no result, as their electrons didn't reach self-consistency, their distances or energies were impossible, or their runs were lost.", "run_times": ["structure search with the learned potential PET-MAD, 4 runs (127 to 168 atoms): 442 to 1,303 s each on 16 vCPUs (AMD EPYC, Intel Xeon)."]}